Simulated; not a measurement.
{"step": "AlClI3* → AlI3* + Cl*", "face": "η₂-CuAl(001)", "about": "Part of a network of reactions for the thermal atomic layer deposition of CuAl on itself. The slab was cut from the crystal at rev-vdW-DF2's lattice (a = 12.064, b = 4.085, c = 6.914 Å), and is 11.3 Å thick, with its lowest 70% of atoms held and Al and Cu outermost. That cell is monoclinic, with β = 124.9°. In rev-vdW-DF2 it had the lowest surface energy of 43 endings of 6 low-index faces that aren't polar, each in its smallest cell, at chemical potentials midway between those of the film's equilibria with its two neighbouring solids. In rev-vdW-DF2's tests of this slab with Cl, CO and an adatom, a finer k-mesh than the energies' moved an energy of adsorption by up to 0.02 eV (1.6%), a wider cell (where the site was the same) by 0.01 eV (1.1%), and more held layers by 0.05 eV (3.6%), where the percentages are of those energies' mean size. The film is taken to be this form of the crystal, though it may grow in another, or be amorphous.", "method": "Plane-wave PAW DFT in our DFT code. rev-vdW-DF2 made the structures and vibrations, from starts that learned potentials proposed, and r²SCAN+rVV10, optB88-vdW and RPBE are single points on those structures. optB88-vdW is close kin to rev-vdW-DF2, so their agreement shows little, and RPBE has no dispersion, so it binds large fragments too weakly. A star marks what is adsorbed. Each fragment is alone in its cell on a clean face, where a film that grows is crowded and rough. Energies are electronic, with no zero-point energy unless they say so. The slab is Al60Cu55, with its lowest 80 atoms held, in a cell of 1.23 nm² by 27.5 Å, with a dipole correction. Its k-mesh is 2×2 shifted for structures and 3×3 shifted for energies, which are extrapolated from a Gaussian smearing of 0.2 eV. Each energy had a search for lower electronic states. rev-vdW-DF2's also tested for a magnet, and the other methods have spin only where it found one. Wavenumbers are with the slab held still, so by the reduced mass the stretch of a bond to one of its atoms is too low, by up to about half where that atom is much the lighter. Reactants and products are each at their lowest found, and apart, from runs that aren't among those timed here. For a metal complex that any cycle doses, a whole silane, H2, O2, O3 and N2O, that is only among the forms in which it lands from the gas. Atoms count as bonded within 1.22 times the sum of their covalent radii plus 0.1 Å, and hollows of different stacking aren't told apart.", "search": "The learned potential PET-MAD began 18 scans and 40 guesses with the bonds half made, and refined the lowest, which it also tried at 24 other places. Another learned potential climbed from 32 copies of the lowest tops. DFT tried 1 of the lowest paths, and a lower one may exist. Moves between sites and conformers are taken to be faster than the step. One calculator jumped between all these structures, which is the likely cause of any warning on its trajectory's energy.", "known_errors": ["Against 15 barriers of small molecules on Ru, Rh, Ir and NiAl, derived from measurements (three are those of functionals that match molecular beams, one of them RPBE), the mean absolute error was 0.41 eV (46% of the mean size) in rev-vdW-DF2, 0.50 (55%) in r²SCAN+rVV10, 0.35 (39%) in optB88-vdW and 0.16 (18%) in RPBE. On average rev-vdW-DF2 put the 7 from the gas 0.56 eV (77%) too low, the 5 splittings on the surface 0.29 eV (31%) too low and the 3 recombinations 0.28 eV (22%) too high. In rev-vdW-DF2, 29 differences between them of over 0.2 eV (0.87 on average) were 58% off, and 86% had the right sign. So rev-vdW-DF2 missed our pass mark (0.2 eV and 25%, with differences under 50% off and 85% right in sign). RPBE met it. Trends between faces are barely tested. No measured case had a halogen, a precursor or a large ligand, or was on Mo or a silicide.", "In all 26 whole reactions that were checked against tabulated enthalpies (of metal halides, carbonyls and RuO₄), all four methods put the way from the gaseous precursor to the film too far uphill, by a mean 1.6 to 1.9 eV a molecule (47% to 57% of the mean size). Their spread doesn't show this error, and how it's shared among the steps is unknown.", "A random 162 steps were searched again on PET-MAD alone, about three times as hard and from another seed. In rev-vdW-DF2 its top was over 0.1 eV lower (about 14% of a typical barrier) in 24, and that much higher in 11. Only 10 of the lower ones were converged saddles that lead to the products, and those were at most 0.5 eV lower.", "As a test of the program alone, VASP made r²SCAN+rVV10 single points on the same structures for 1099 steps of smaller fragments without spin. Its barriers differed from our DFT code's by a mean 0.004 eV (0.6% of their mean size), and by at most 0.03."], "outcome": "The top is a saddle that was converged on DFT's forces, with a negative curvature along its mode. DFT relaxations from its two sides gave the structures before and after it. Those could stop at 0.05 eV/Å, so either may be a shelf and no true minimum.", "top_above_the_reactants_eV": {"rev-vdW-DF2": 0.02, "r²SCAN+rVV10": 0.03, "optB88-vdW": 0.01, "RPBE": 0.0, "range": "0.03 eV, of values near zero (0.02 eV without RPBE)"}, "reaction_energy_eV": {"rev-vdW-DF2": -0.05, "r²SCAN+rVV10": -0.07, "optB88-vdW": -0.08, "RPBE": -0.31, "range": "0.26 eV, 204% of their mean size (0.03 eV without RPBE)", "signs": "agree"}, "rates": {"about": "By transition-state theory, at kT/h over the highest in free energy of the top and the two sides, with no tunnelling, diffusion or count of equivalent paths. Where two fragments meet, a constant is per site, and is to be multiplied by both coverages. The adsorbate's atoms vibrate harmonically on a rigid slab, with imaginary modes and those under 50 cm⁻¹ raised to that, which understates the entropy of what is loosely bound.", "°C": [200, 300, 400], "forward": {"rev-vdW-DF2_zero_point_change_to_the_top_eV": 0.0, "rev-vdW-DF2_prefactor_over_the_top_at_300_°C_per_s": "2.4e+12", "log10_rate_constant_per_s": {"rev-vdW-DF2": [12.2, 12.3, 12.3], "r²SCAN+rVV10": [12.1, 12.2, 12.2], "optB88-vdW": [12.3, 12.4, 12.4], "RPBE": [12.5, 12.5, 12.5], "range": [0.4, 0.3, 0.3], "range_without_RPBE": [0.2, 0.2, 0.2]}}, "backward": {"rev-vdW-DF2_zero_point_change_to_the_top_eV": -0.01, "rev-vdW-DF2_prefactor_over_the_top_at_300_°C_per_s": "1.4e+12", "log10_rate_constant_per_s": {"rev-vdW-DF2": [11.6, 11.7, 11.8], "r²SCAN+rVV10": [11.2, 11.3, 11.5], "optB88-vdW": [11.3, 11.5, 11.6], "RPBE": [8.9, 9.5, 9.9], "range": [2.7, 2.2, 1.9], "range_without_RPBE": [0.4, 0.4, 0.3]}}}, "in_rev-vdW-DF2": {"apart": {"AlClI3*": "Al to 2 Al and 1 Cu; Cl to 1 Al; I to 1 Al (×3)", "AlI3*": "Al to 1 Cu; I to 1 Al (×2)", "Cl*": "Cl to 1 Al"}, "along_the_path": {"before": {"eV_against_the_top_on_the_structures_mesh": -0.02, "parting_Al1–Cl2_Å": 2.52, "bonded": "Al to 1 Al and 1 Cu; Cl to 1 Al; I to 1 Al (×3)"}, "top": {"eV_against_the_top_on_the_structures_mesh": 0.0, "parting_Al1–Cl2_Å": 3.03, "bonded": "Al to 2 Al and 1 Cu; Cl to 1 Al; I to 1 Al (×3)"}, "after": {"eV_against_the_top_on_the_structures_mesh": 0.0, "parting_Al1–Cl2_Å": 3.41, "bonded": "Al to 2 Al and 1 Cu; Cl to 1 Al; I to 1 Al (×3)"}}, "at_the_top": {"bonds_to_the_slab_Å": {"Al1–Cu(s)": [2.33], "Al1–Al(s)": [3.12, 3.16], "Cl2–Al(s)": [2.22], "I3–Al(s)": [2.82], "I4–Al(s)": [2.76], "I5–Al(s)": [2.85]}, "own_bonds_Å": {"Al1–I3": 2.77, "Al1–I4": 2.81, "Al1–I5": 2.75}, "bader_charge_e": -1.3, "bader_charges_e": {"Al1": 1.63, "Cl2": -0.84, "I3": -0.69, "I4": -0.71, "I5": -0.69}, "work_function_eV": {"clean": 4.09, "with_it": 4.6}, "d_band_centre_of_the_bonded_atoms_when_clean_eV": -3.45, "largest_move_of_a_slab_atom_Å": 0.28, "wavenumbers_cm-1": "24i 26 32 36 48 59 72 73 87 94 101 162 241 269 296", "structure_Å": "Al1 0.00 0.00 2.12; Cl2 -0.64 2.95 2.34; I3 2.48 0.95 2.92; I4 0.62 -2.68 2.73; I5 -2.61 -0.35 2.91; Al(s) 0.98 -2.12 0.05; Cu(s) -0.01 0.17 -0.20; Al(s) 2.45 0.38 0.16; Al(s) -0.99 2.44 0.21; Al(s) -2.47 -0.05 0.08"}}, "run_times": ["a search for a fragment's poses with the learned potential PET-MAD (120 atoms): 832 s on 16 vCPUs (Intel Xeon).", "a search for a step's saddles with the learned potential PET-MAD (120 atoms): 1,567 s on 16 vCPUs (AMD EPYC).", "rev-vdW-DF2 search for a saddle and its ends in our DFT code, with the learned potential PET-MAD choosing the steps (120 atoms): 389 s on 16 vCPUs (Intel Xeon).", "rev-vdW-DF2 relaxation of a slab in our DFT code (115 atoms): 109 s on 16 vCPUs (Intel Xeon).", "rev-vdW-DF2 single point on a slab in our DFT code, with a search for lower electronic states, 3 runs (115 to 120 atoms): 61 to 696 s each on 16 vCPUs (AMD EPYC, Intel Xeon).", "r²SCAN+rVV10 single point on a slab in our DFT code, with a search for lower electronic states, 2 runs (115 to 120 atoms): 171 to 700 s each on 16 vCPUs (AMD EPYC, Intel Xeon).", "optB88-vdW single point on a slab in our DFT code, with a search for lower electronic states, 2 runs (115 to 120 atoms): 123 to 266 s each on 16 vCPUs (Intel Xeon).", "RPBE single point on a slab in our DFT code, with a search for lower electronic states, 2 runs (115 to 120 atoms): 43 to 70 s each on 16 vCPUs (AMD EPYC, Intel Xeon).", "searches for saddles and their ends with a learned potential, and not DFT (120 atoms): 18 s on one shared H100.", "rev-vdW-DF2 force constants of an adsorbate by finite differences in our DFT code (120 atoms): 665 s on 16 vCPUs (AMD EPYC)."]}